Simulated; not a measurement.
{"formula": "BaYCuCoO5", "space_group": "P4mm", "property": "band gap and magnetic moments under pressure", "method": {"name": "r²SCAN+U (U = 2.3 eV on Co), from cells of slightly less and more volume with the shape and atoms relaxed, at 0 K", "program": "dft", "known_error": "In our tests of r²SCAN on nine mostly stiff crystals without moments, the gap's dE/d ln V was on average 1.0 eV from the measured one and its dE/dP 7 meV per GPa, though a soft crystal's error per GPa can be many times that, and those tests say nothing of a magnet's slopes."}, "notes": ["The remaining notes are on the crystal's structure and ground state.", "r²SCAN binds monovalent Cu in oxides too weakly against divalent Cu and the metal, by about 0.1 eV for each Cu atom in our test against measurement. So it makes Cu₂O unstable against CuO and Cu, though the real one is stable.", "r²SCAN+U can choose the wrong magnetic order, or give one to a crystal that really has none."], "caution": "Some of these results are doubtful; see the notes after them.", "values": {"gap_slope_with_pressure_meV_per_GPa": 1.8, "gap_slope_with_log_volume_eV": -0.2, "least_direct_gap_slope_with_log_volume_eV": null, "log_moment_slope_with_log_volume": 0.18, "hydrostatic_bulk_modulus_GPa": 111}, "structure": {"cell": {"a": 3.866, "c": 7.622}, "sites": [["Ba", "1a", 0, 0, 0], ["Y", "1a", 0, 0, 0.4782], ["Cu", "1b", 0.5, 0.5, 0.2634], ["Co", "1b", 0.5, 0.5, 0.7228], ["O", "1b", 0.5, 0.5, 0.9567], ["O", "2c", 0.5, 0, 0.2835], ["O", "2c", 0.5, 0, 0.6543]], "relaxed_in": "r²SCAN+U (U = 2.3 eV on Co)", "starting_structure": "a calculated one from the Alexandria database"}, "ground_state": {"method": "r²SCAN+U", "program": "dft", "energy_above_hull_meV_per_atom": 1, "band_gap_eV": 0.43, "magnetic_order": "antiferromagnetic"}, "notes_on_the_results": {"notes": ["With 2% less and more volume (steps of 0.02 in ln V), and the shape and atoms relaxed, in the same magnetic order, the pressure changes by +2.43 and −2.03 GPa, which is a bulk modulus of 111 GPa. Each 1% of volume changes a by 0.14% and c by 0.71%.", "The r²SCAN+U gap changes by +3 meV when squeezed and by −5 meV when stretched, so dE/d ln V is −0.20 eV and dE/dP is 1.8 meV per GPa.", "The least direct gap changes by +14 meV when squeezed and by −1 meV when stretched. Those make no single slope. The squeezed side alone gives a dE/d ln V of −0.68 eV and the stretched side −0.06, and neither counts as a result.", "The integral of the spin density's size, which is 0.47 μB per atom, changes by −0.38% when squeezed and by +0.36% when stretched, so d ln m/d ln V is 0.18.", "A slope of under 1 eV in the volume is within the method's error, so even its sign is unsure.", "The remaining notes are on the crystal's structure and ground state.", "One compound that might be among its lowest competing phases, Cu₅Co₁₉O₃₂ (structure by analogy, space group R3m, with 56 atoms in its primitive cell), went uncalculated, so the energy above the hull may be too low.", "The crystal has moments on Cu, which has no U, and in our tests on such compounds the gap in r²SCAN+U was typically a third of HSE06's."]}, "run_times": {"this_property": ["r²SCAN+U relaxation in a fixed cell, 7 runs (18 atoms, 200 k-points, spin-polarised): from 27 s (2 steps) to 57 s (6 steps) on 16 vCPUs, summing to 4.6 min.", "r²SCAN+U single point with band energies, 3 runs (18 atoms, 200 k-points, bands at 32 k-points, spin-polarised): 23 to 30 s each on 16 vCPUs (AMD EPYC), summing to 78 s.", "Together these used 94 vCPU-minutes."]}}